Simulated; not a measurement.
{"formula": "Co(NO3)2·2H2O", "space_group": "P2_1/c", "property": "magnetic ordering temperature, exchange couplings and magnons", "method": {"name": "r²SCAN+U+rVV10 (U = 2.3 eV on Co) fit to collinear orders' energies, with a classical Monte Carlo", "program": "The DFT code and UppASD 6.0.2", "known_error": "On oxides and fluorides with a U it was mostly too low, and came within a quarter of the measured ordering temperature for 7 of 9 in our first test but only 1 of 11 in a second, where it gave 0.1 to 2 times the measured one, and it was far too high for a ferromagnetic iodide."}, "notes": ["These values belong to the calculated collinear order, which may well not be the real one, and another order would have others.", "The couplings are from the energies of collinear orders, with the relaxed crystal held. 17 runs were made, in cells of up to 60 atoms. The k-meshes have 16 to 36 points.", "The model leaves out anisotropy, which can hold a collinear order against a small gain.", "The Curie–Weiss temperature is much rougher than an ordering temperature, and can have the wrong sign where couplings compete.", "A coupling's neighbours are the number of such pairs that an atom of its first site has, on average.", "With the same couplings, quantum spins S would have mean-field and Curie–Weiss temperatures (S + 1)/S times as large as these classical ones.", "With a U the couplings and magnons may still be too strong. Classical spins order too low, which can hide that in the temperature.", "The remaining notes are on the crystal's structure and ground state.", "In our tests on oxides, the gap in r²SCAN with a U missed measured ones by 0.5 eV on average, and was about as often too wide as too narrow.", "r²SCAN+U+rVV10 can choose the wrong magnetic order, or give one to a crystal that really has none."], "caution": "Some of these results are doubtful; see the notes after them.", "values": {"neel_temperature_K": null, "mean_field_temperature_K": null, "curie_weiss_temperature_K": -29, "model_keeps_the_order": false, "magnon_bandwidth_meV": null, "mean_spins_with_what_they_induce_μB": {"Co": 3.0}, "chief_couplings": [{"pair": "Co–Co", "distance_Å": 5.59, "neighbours": 2, "spins": "parallel", "J_meV": -0.04}, {"pair": "Co–Co", "distance_Å": 5.82, "neighbours": 4, "spins": "opposed", "J_meV": -1.82}, {"pair": "Co–Co", "distance_Å": 5.89, "neighbours": 2, "spins": "parallel", "J_meV": -0.01}, {"pair": "Co–Co", "distance_Å": 5.93, "neighbours": 4, "spins": "opposed", "J_meV": -0.01}, {"pair": "Co–Co", "distance_Å": 7.95, "neighbours": 2, "spins": "parallel", "J_meV": -0.01}, {"pair": "Co–Co", "distance_Å": 8.49, "neighbours": 2, "spins": "parallel", "J_meV": -0.01}]}, "structure": {"cell": {"a": 5.59, "b": 8.491, "c": 7.953, "beta": 132.28}, "sites": [["Co", "2a", 0, 0, 0], ["N", "4e", 0.0843, 0.1999, 0.3475], ["H", "4e", 0.3705, -0.0128, 0.7788], ["H", "4e", 0.4648, 0.6112, 0.1677], ["O", "4e", 0.0418, 0.5728, 0.267], ["O", "4e", 0.0493, 0.7387, 0.5894], ["O", "4e", 0.3232, 0.242, 0.8939], ["O", "4e", 0.4909, 0.0119, 0.2552]], "relaxed_in": "r²SCAN+U+rVV10 (U = 2.3 eV on Co)", "starting_structure": "a calculated one from the Materials Project"}, "ground_state": {"method": "r²SCAN+U+rVV10", "program": "dft", "energy_above_hull_meV_per_atom": 0, "magnetic_order": "antiferromagnetic"}, "notes_on_the_results": {"notes": ["They are fitted to E = −Σ J e·e over pairs of unit vectors, so a positive J favours parallel spins. There are 6 couplings, out to 8.5 Å, which take in those of longer bonds. The fit has no separate term for one bond within that reach. The fit misses the energies by 0.00 meV per spin, where those energies span 7.4 meV per spin.", "All of one atom's couplings add up to: Co +7.20 meV. In such a sum each counts as positive where it favours this order. In the model, parallel spins lie 7.3 meV per spin above this order, with the structure held.", "Cooled in UppASD, the model ends in another collinear order, 0.06 meV per spin below this order. That gain is 1.6% of the cooled state's energy. In that state the Co–Co pairs at 5.59 Å that are parallel in this order have a mean cosine of −1.00, and the Co–Co pairs at 5.93 Å that are opposed in this order have a mean cosine of +1.00.", "In a classical Monte Carlo (UppASD) the cooled state orders at 15 K, against 28 K in mean field. Since that state isn't the collinear order that was calculated, neither of its temperatures is given as a value. In one direction its order has next to no stiffness, since its layers or chains are hardly coupled or since couplings cancel, and a lone layer or chain of such spins never quite orders. So the Monte Carlo's figure is only an estimate: the temperature at which the order spreads across the finite sample that was simulated, or across one of its layers. Whether and where the real crystal orders would depend on its anisotropy and on quantum fluctuations, which are left out."]}, "run_times": {"this_property": ["r²SCAN+U+rVV10 single point, 17 runs (spin-polarised): from 14 s (60 atoms, 3×3×3 k-mesh) to 34 s (60 atoms, 16 k-points) on 16 vCPUs (AMD EPYC), summing to 6.1 min.", "UppASD, classical Heisenberg Monte Carlo temperature scan with the model's ground state (2 spins and 16 couplings per cell, supercells of some thousands of spins): 28 s on 16 vCPUs (AMD EPYC).", "Together these used 1.8 vCPU-hours."]}}